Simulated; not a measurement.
{"formula": "CaMgB14", "space_group": "Imma", "property": "point defect", "of": {"defect": "Al on B's site", "site": ["B", "16j", 0.158, 0.0599, 0.8392]}, "method": {"name": "HSE06 supercell at one k-point, with the atoms held where r²SCAN left them after a search in PBEsol, and corrected for its size", "program": "VASP 6.6.1, with our DFT code for the band gap and the permittivities, and pydefect 0.10.1 for the correction"}, "notes": ["An electron that might trap itself beside it wasn't sought. Only the nearest neighbours are listed, so longer bonds may be left out.", "The remaining notes are on the crystal's structure and ground state.", "The gap in r²SCAN is typically 20 to 30% too narrow, by our tests."], "values": {"host_band_gap_eV": 1.77, "stable_charges": [1, 0], "transition_levels": [{"charges": "+1/0", "above_valence_band_eV": 0.34, "below_conduction_band_eV": 1.43}]}, "structure": {"cell": {"a": 5.929, "b": 10.632, "c": 8.256}, "sites": [["Ca", "4e", 0, 0.25, 0.6395], ["Mg", "4c", 0.25, 0.25, 0.25], ["B", "8h", 0, 0.0829, 0.1716], ["B", "8h", 0, 0.1374, 0.3763], ["B", "8h", 0, 0.1654, 0.973], ["B", "16j", 0.158, 0.0599, 0.8392], ["B", "16j", 0.2482, 0.0772, 0.0455]], "relaxed_in": "r²SCAN", "starting_structure": "a calculated one from the Alexandria database"}, "ground_state": {"method": "r²SCAN", "program": "our DFT code", "energy_above_hull_meV_per_atom": 22, "magnetic_order": "none"}, "notes_on_the_results": {"notes": ["Charges from +2 to −2 were calculated, in a supercell of 128 atoms whose images lie 10.2 Å apart. There, at one mean-value k-point, away from Γ, VASP relaxed 17 defect structures with PBEsol, and then, with r²SCAN, the best at each charge that the defect held. A relaxation stops, often at its first step in the second functional, once it is predicted to gain under 4 meV more in the first or 8 meV in the second, and that gain is counted. One that runs out of steps may have up to 50 meV left. The size correction (after Kumagai and Oba) uses a static permittivity of 11.5 to 12.6 by axis. Of three sites it is on the one that is lowest at a charge of 0, by 0.56 and 1.19 eV in PBEsol. Its other charges were started only there, and on another site its levels may differ. Of the five sites that B has, only three were calculated.", "VASP then ran HSE06 on two of the defect's structures and on the perfect cell, with the atoms held. Those are the states that were stable in r²SCAN or might become so, and the hybrid hasn't tested any other charge. The valence-band top is the perfect cell's highest level, moved by r²SCAN's step from its k-point to the true top, and the gap of 1.8 eV is HSE06's by our DFT code.", "As the Fermi level rises through the gap, the defect's charge goes from +1 to 0. (+1/0) lies 0.34 eV above the valence-band top and 1.43 eV below the conduction-band bottom. No negative state was found to be stable in the gap.", "Counting from the valence-band top, the study from r²SCAN's energies, in the same gap, has (+1/0) at 0.47 eV.", "At a charge of 0, it has 6 B at 1.90 to 2.09 Å, where B had 6 B at 1.79 to 1.87 Å. At a charge of +1, with one unpaired electron and 40% of the atoms' spin on two B, it has 6 B at 1.90 to 2.11 Å, where B had 6 B at 1.79 to 1.87 Å."], "on_the_method": {"known_error": "This sort of defect wasn't checked systematically, but donors' levels deeper than 0.1 eV were 0.3 eV from measured ones on average, and anion vacancies' 0.5 eV."}}, "run_times": {"this_property": ["Our DFT code, r²SCAN single point (32 atoms, 45 k-points): 6 s on 4 vCPUs (AMD EPYC).", "Our DFT code, HSE06 single point with band energies (32 atoms, 75 k-points, bands at 5 k-points): 2.4 min on 16 vCPUs (AMD EPYC).", "Our DFT code, r²SCAN single point with band energies (32 atoms, 75 k-points, bands at 4 k-points): 9 s on 4 vCPUs (AMD EPYC).", "Our DFT code, r²SCAN DFPT Γ-point phonons, permittivity and Born charges with their ground state (32 atoms, 72 k-points, further k-points of its own for the field's response): 73 s on 16 vCPUs (AMD EPYC).", "pydefect, finite-size charge corrections, 15 runs: 2 to 3 s each on 4 vCPUs (AMD EPYC), summing to 44 s.", "Its runs, timed or not, include those on the perfect crystal, and the semilocal search for the defect's structures."]}}